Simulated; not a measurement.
{"step": "AlH(N(CH3)3)* → AlH* + N(CH3)3*", "face": "Al₃Ta(110)", "about": "Part of a network of reactions for the thermal atomic layer deposition of Al3Ta on itself. The slab was cut from the crystal at rev-vdW-DF2's lattice (a = 3.846, c = 8.550 Å), and is 8.1 Å thick, with its lowest 57% of atoms held and Al outermost. In rev-vdW-DF2 it had the lowest surface energy of 23 endings of 9 low-index faces that aren't polar, each in its smallest cell, at chemical potentials midway between those of the film's equilibria with its two neighbouring solids. In rev-vdW-DF2's tests of this slab with Cl, CO and an adatom, a finer k-mesh than the energies' moved an energy of adsorption by up to 0.01 eV (0.7%), a wider cell (where the site was the same) by 0.01 eV (0.6%), and more held layers by 0.04 eV (2.3%), where the percentages are of those energies' mean size.", "method": "Plane-wave PAW DFT in our DFT code. rev-vdW-DF2 made the structures and vibrations, from starts that learned potentials proposed, and r²SCAN+rVV10, optB88-vdW and RPBE are single points on those structures. optB88-vdW is close kin to rev-vdW-DF2, so their agreement shows little, and RPBE has no dispersion, so it binds large fragments too weakly. A star marks what is adsorbed. Each fragment is alone in its cell on a clean face, where a film that grows is crowded and rough. Energies are electronic, with no zero-point energy unless they say so. The slab is Al66Ta18, with its lowest 48 atoms held, in a cell of 1.40 nm² by 27.5 Å, with a dipole correction. Its k-mesh is 2×2 shifted for structures and 3×3 for energies, which are extrapolated from a Gaussian smearing of 0.2 eV. Each energy had a search for lower electronic states. rev-vdW-DF2's also tested for a magnet, and the other methods have spin only where it found one. Wavenumbers are with the slab held still, so by the reduced mass the stretch of a bond to one of its atoms is too low, by up to about half where that atom is much the lighter. Reactants and products are each at their lowest found, and apart, from runs that aren't among those timed here. Atoms count as bonded within 1.22 times the sum of their covalent radii plus 0.1 Å, and hollows of different stacking aren't told apart.", "search": "The learned potential PET-MAD began 18 scans and 40 guesses with the bonds half made, and refined the lowest, which it also tried at 24 other places. Another learned potential climbed from 32 copies of the lowest tops. DFT tried 4 of the lowest paths, and a lower one may exist. Moves between sites and conformers are taken to be faster than the step. One calculator jumped between all these structures, which is the likely cause of any warning on its trajectory's energy.", "known_errors": ["Against 15 barriers of small molecules on Ru, Rh, Ir and NiAl, derived from measurements (three are those of functionals that match molecular beams, one of them RPBE), the mean absolute error was 0.41 eV (46% of the mean size) in rev-vdW-DF2, 0.50 (55%) in r²SCAN+rVV10, 0.35 (39%) in optB88-vdW and 0.16 (18%) in RPBE. On average rev-vdW-DF2 put the 7 from the gas 0.56 eV (77%) too low, the 5 splittings on the surface 0.29 eV (31%) too low and the 3 recombinations 0.28 eV (22%) too high. In rev-vdW-DF2, 29 differences between them of over 0.2 eV (0.87 on average) were 58% off, and 86% had the right sign. So rev-vdW-DF2 missed our pass mark (0.2 eV and 25%, with differences under 50% off and 85% right in sign). RPBE met it. Trends between faces are barely tested. No measured case had a halogen, a precursor or a large ligand, or was on Mo or a silicide.", "In all 26 whole reactions that were checked against tabulated enthalpies (of metal halides, carbonyls and RuO₄), all four methods put the way from the gaseous precursor to the film too far uphill, by a mean 1.6 to 1.9 eV a molecule (47% to 57% of the mean size). Their spread doesn't show this error, and how it's shared among the steps is unknown.", "A random 162 steps were searched again on PET-MAD alone, about three times as hard and from another seed. In rev-vdW-DF2 its top was over 0.1 eV lower (about 14% of a typical barrier) in 24, and that much higher in 11. Only 10 of the lower ones were converged saddles that lead to the products, and those were at most 0.5 eV lower.", "As a test of the program alone, VASP made r²SCAN+rVV10 single points on the same structures for 1099 steps of smaller fragments without spin. Its barriers differed from our DFT code's by a mean 0.004 eV (0.6% of their mean size), and by at most 0.03."], "outcome": "The top is a saddle that was converged on DFT's forces, with a negative curvature along its mode. DFT relaxations from its two sides gave the structures before and after it. Those could stop at 0.05 eV/Å, so either may be a shelf and no true minimum.", "top_above_the_reactants_eV": {"rev-vdW-DF2": 0.71, "r²SCAN+rVV10": 0.84, "optB88-vdW": 0.66, "RPBE": 0.57, "range": "0.27 eV, 39% of their mean size (0.18 eV without RPBE)"}, "reaction_energy_eV": {"rev-vdW-DF2": 0.12, "r²SCAN+rVV10": 0.28, "optB88-vdW": 0.09, "RPBE": 0.17, "range": "0.19 eV, 115% of their mean size (0.19 eV without RPBE)", "signs": "agree"}, "rates": {"about": "By transition-state theory, at kT/h over the highest in free energy of the top and the two sides, with no tunnelling, diffusion or count of equivalent paths. Where two fragments meet, a constant is per site, and is to be multiplied by both coverages. The adsorbate's atoms vibrate harmonically on a rigid slab, with imaginary modes and those under 50 cm⁻¹ raised to that, which understates the entropy of what is loosely bound.", "°C": [200, 300, 400], "forward": {"rev-vdW-DF2_zero_point_change_to_the_top_eV": -0.05, "rev-vdW-DF2_prefactor_over_the_top_at_300_°C_per_s": "2.0e+13", "log10_rate_constant_per_s": {"rev-vdW-DF2": [6.2, 7.5, 8.4], "r²SCAN+rVV10": [4.8, 6.3, 7.4], "optB88-vdW": [6.7, 7.9, 8.7], "RPBE": [7.7, 8.7, 9.5], "range": [2.9, 2.4, 2.1], "range_without_RPBE": [1.9, 1.6, 1.3]}}, "backward": {"rev-vdW-DF2_zero_point_change_to_the_top_eV": -0.01, "rev-vdW-DF2_prefactor_over_the_top_at_300_°C_per_s": "1.2e+13", "log10_rate_constant_per_s": {"rev-vdW-DF2": [7.0, 8.1, 8.8], "r²SCAN+rVV10": [7.3, 8.3, 9.1], "optB88-vdW": [7.1, 8.2, 9.0], "RPBE": [9.0, 9.7, 10.3], "range": [2.0, 1.6, 1.5], "range_without_RPBE": [0.3, 0.2, 0.3]}}}, "in_rev-vdW-DF2": {"apart": {"AlH(N(CH3)3)*": "Al to 4 Al and 1 Ta; H to 1 Al", "AlH*": "Al to 5 Al; H to 1 Al", "N(CH3)3*": "N to 1 Al"}, "along_the_path": {"before": {"eV_against_the_top_on_the_structures_mesh": -0.7, "parting_Al1–N6_Å": 2.1, "bonded": "Al to 4 Al and 1 Ta; H to 1 Al"}, "top": {"eV_against_the_top_on_the_structures_mesh": 0.0, "parting_Al1–N6_Å": 3.13, "bonded": "Al to 3 Al and 1 Ta"}, "after": {"eV_against_the_top_on_the_structures_mesh": -0.6, "parting_Al1–N6_Å": 4.72, "bonded": "Al to 5 Al; N to 1 Al"}}, "at_the_top": {"bonds_to_the_slab_Å": {"Al1–Al(s)": [2.56, 2.86, 2.96], "Al1–Ta(s)": [2.65]}, "own_bonds_Å": {"C2–N6": 1.47, "N6–C7": 1.47, "N6–C11": 1.47, "Al1–H15": 1.6}, "bader_charge_e": "not given, as its basins were doubtful", "work_function_eV": {"clean": 4.01, "with_it": 3.64}, "d_band_centre_of_the_bonded_atoms_when_clean_eV": 0.47, "largest_move_of_a_slab_atom_Å": 0.34, "wavenumbers_cm-1": "54i 36 52 64 87 128 148 182 264 278 286 310 403 407 420 424 507 809 1008 1010 1030 1077 1083 1173 1240 1244 1384 1388 1415 1422 1428 1433 1448 1452 1456 1813 2846 2850 2858 2945 2969 2982 3005 3021 3035", "structure_Å": "Al1 0.00 0.00 1.30; C2 2.60 0.03 3.69; H3 1.79 -0.72 3.71; H4 3.37 -0.32 2.99; H5 3.04 0.10 4.70; N6 2.07 1.32 3.24; C7 3.14 2.32 3.25; H8 2.79 3.27 2.82; H9 3.99 1.96 2.65; H10 3.51 2.50 4.28; C11 0.99 1.78 4.11; H12 0.57 2.72 3.71; H13 0.18 1.04 4.15; H14 1.35 1.97 5.14; H15 -0.37 -0.61 2.73; Ta(s) 0.49 -0.35 -1.29; Al(s) -0.99 2.09 0.20; Al(s) -0.90 -2.48 -0.04; Al(s) 1.78 1.86 0.04"}}, "run_times": ["a search for a fragment's poses with the learned potential PET-MAD (99 atoms): 720 s on 16 vCPUs (AMD EPYC).", "a search for a step's saddles with the learned potential PET-MAD (99 atoms): 1,168 s on 16 vCPUs (Intel Xeon).", "rev-vdW-DF2 search for a saddle and its ends in our DFT code, with the learned potential PET-MAD choosing the steps, 2 runs (99 atoms): 965 to 1,632 s each on 16 vCPUs (Intel Xeon).", "rev-vdW-DF2 relaxation of a slab in our DFT code (84 atoms): 35 s on 16 vCPUs (AMD EPYC).", "rev-vdW-DF2 single point on a slab in our DFT code, with a search for lower electronic states, 3 runs (84 to 99 atoms): 17 to 406 s each on 16 vCPUs (AMD EPYC, Intel Xeon).", "r²SCAN+rVV10 single point on a slab in our DFT code, with a search for lower electronic states, 2 runs (84 to 99 atoms): 101 to 187 s each on 16 vCPUs (AMD EPYC, Intel Xeon).", "optB88-vdW single point on a slab in our DFT code, with a search for lower electronic states, 2 runs (84 to 99 atoms): 38 to 82 s each on 16 vCPUs (AMD EPYC, Intel Xeon).", "RPBE single point on a slab in our DFT code, with a search for lower electronic states, 2 runs (84 to 99 atoms): 43 to 136 s each on 16 vCPUs (AMD EPYC, Intel Xeon).", "searches for saddles and their ends with a learned potential, and not DFT (99 atoms): 30 s on one shared H100.", "rev-vdW-DF2 force constants of an adsorbate by finite differences in our DFT code, 3 runs (99 atoms): 469 to 794 s each on 16 vCPUs (AMD EPYC, Intel Xeon)."]}